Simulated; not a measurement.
{"formula": "Tb", "space_group": "P6_3/mmc", "property": "the elastic constants, and the bulk, shear and Young's moduli", "method": {"name": "small strains, starting from the crystal as relaxed in PBEsol", "program": "our DFT code", "run_in": "PBEsol", "as_run": ["Our DFT code strained the relaxed crystal, in PBEsol."], "in_general": "The cell is strained slightly along each independent direction, its atoms are relaxed, and the elastic constants are read from the stresses, in the ground state's own method and magnetic order. The moduli are Hill's means for a dense polycrystal at 0 K. They say how a perfect crystal gives at first, and nothing of when it yields or breaks. Our DFT code, VASP or ABINIT gives the forces and stresses, and our own scripts fit the constants to them. Outside our DFT code they also relax the atoms, and they correct VASP's stress for its cutoff.", "caveats": ["Our PAW files hold the 4f electrons of Tb in the core, as those of a trivalent ion, so its 4f moments and levels are left out unless a method treats that shell by name."]}, "notes": ["Our DFT code strained the relaxed crystal, in PBEsol."], "values": {"bulk_modulus_in_GPa": 42, "shear_modulus_in_GPa": 25, "Young's_modulus_in_GPa": 62}, "structure": {"cell": {"a": 3.551, "c": 5.58}, "sites": [["Tb", "2c", "1/3", "2/3", 0.25]], "relaxed_in": "PBEsol", "starting_structure": "a measured one from the Crystallography Open Database"}, "notes_on_the_results": {"notes": ["Elastic constants in GPa (atoms relaxed under strains of about 2%, x along a and y in the plane of a and b): C₁₁ = 73.9, C₁₂ = 22.0, C₁₃ = 25.0, C₃₃ = 85.5, C₄₄ = 21.9.", "A polycrystal, by Hill's mean: bulk modulus 41.8 GPa, shear modulus 24.6 GPa, Young's modulus 61.6 GPa, Poisson's ratio 0.25."]}, "run_times": {"this_calculation": ["Our DFT code, PBEsol relaxation in a fixed cell for the elastic constants, 2 runs (2 atoms, 7,935 k-points, 1 step): 7 to 9 s each on 4 vCPUs (Intel Xeon).", "Our DFT code, PBEsol relaxation in a fixed cell for the elastic constants, 2 runs (2 atoms, 7,935 k-points, 3 steps): 10 to 12 s each on 16 vCPUs (AMD EPYC).", "Together these used 6.9 vCPU-minutes."]}}